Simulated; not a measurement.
{"series": "Ions by the loss of NMe3 from Ga(NMe3)X3, in the gas", "what_changes": "the ligand X", "about": "These values are gathered from the members' own records, and the series may have further members that aren't given here. A pair of members is compared in the methods that have both. The methods disagree on it if two put it in opposite orders, each by more than any stated margin, and it's otherwise too close to tell if one is within that margin. Signs are counted likewise. A percentage is null where the mean size is within the margin. Agreement between methods doesn't show that they're right.", "quantities": [{"quantity": "the threshold at 0 K of dissociative ionisation, in eV", "methods_and_checks": ["A threshold is the least energy that an electron has to bring for the parts at rest, with no barrier or resonance calculated, and a negative one means that the step gives out energy. Single points in PySCF, in a triple-zeta basis with diffuse functions (quadruple zeta for CCSD(T)), on ωB97X-D3(BJ) structures, with a shared spin–orbit shift and, unless the value is vertical, zero-point energy. A member may never have been made. Each ion has the lowest form that any start reached. Other isomers weren't searched for, and may lie lower. The check that follows covers only the members that are marked as within it. On 16 measured thresholds of dissociative ionisation (of halomethanes, three hydrides and three carbonyls), ωB97M-V is off by a mean of 0.25 eV (2.1%), which passes the limit of 3% that was set beforehand, as do its trends."], "members": [{"member": "e⁻ + GaH3(NMe3) → GaH3⁺ (as loosely held pieces) + NMe3 + 2 e⁻ (X = H)", "note": "GaH3⁺ has 1 stretched or broken Ga–H bond (2.17 Å). Without the long bond, its pieces are GaH2 (Hirshfeld charge +0.82) and H (Hirshfeld charge +0.18). So this value isn't comparable with an intact ion's.", "ωB97M-V": 11.3, "PBE0-D3(BJ)": 11.14, "r²SCAN-D4": 11.27, "B2GP-PLYP-D3(BJ)": 11.27, "CCSD(T)": 11.44}, {"member": "e⁻ + GaMe3(NMe3) → GaMe3⁺ + NMe3 + 2 e⁻ (X = Me)", "ωB97M-V": 9.45, "PBE0-D3(BJ)": 9.27, "r²SCAN-D4": 9.23, "B2GP-PLYP-D3(BJ)": 9.46}], "agreement": {"margin": 0.05, "all methods": {"on_each_member's_sign": {"agree": 2, "disagree": 0}, "on_each_pair's_order": {"agree": 1, "disagree": 0}}, "PBE0-D3(BJ) against ωB97M-V": {"on_each_member's_sign": {"agree": 2, "disagree": 0}, "on_each_pair's_order": {"agree": 1, "disagree": 0}, "mean_difference": -0.17, "mean_absolute_difference_as_percent_of_the_mean_size": 1.6, "mean_absolute_difference_in_changes_between_members_as_percent_of_their_mean_size": 1.1}, "r²SCAN-D4 against ωB97M-V": {"on_each_member's_sign": {"agree": 2, "disagree": 0}, "on_each_pair's_order": {"agree": 1, "disagree": 0}, "mean_difference": -0.125, "mean_absolute_difference_as_percent_of_the_mean_size": 1.2, "mean_absolute_difference_in_changes_between_members_as_percent_of_their_mean_size": 10.3}, "B2GP-PLYP-D3(BJ) against ωB97M-V": {"on_each_member's_sign": {"agree": 2, "disagree": 0}, "on_each_pair's_order": {"agree": 1, "disagree": 0}, "mean_difference": -0.01, "mean_absolute_difference_as_percent_of_the_mean_size": 0.2, "mean_absolute_difference_in_changes_between_members_as_percent_of_their_mean_size": 2.2}}}, {"quantity": "the threshold at 0 K of dissociative attachment, with the electron on what remains, in eV", "methods_and_checks": ["A threshold is the least energy that an electron has to bring for the parts at rest, with no barrier or resonance calculated, and a negative one means that the step gives out energy. Single points in PySCF, in a triple-zeta basis with diffuse functions (quadruple zeta for CCSD(T)), on ωB97X-D3(BJ) structures, with a shared spin–orbit shift and, unless the value is vertical, zero-point energy. A member may never have been made. Each ion has the lowest form that any start reached. Other isomers weren't searched for, and may lie lower. Thresholds of attachment aren't checked against measurements."], "members": [{"member": "e⁻ + GaH3(NMe3) → GaH3⁻ + NMe3 (X = H)", "ωB97M-V": 0.81, "PBE0-D3(BJ)": 0.69, "r²SCAN-D4": 0.66, "B2GP-PLYP-D3(BJ)": 0.92, "CCSD(T)": 0.86}, {"member": "e⁻ + GaMe3(NMe3) → GaMe3⁻ + NMe3 (X = Me)", "ωB97M-V": 1.08, "PBE0-D3(BJ)": 0.95, "r²SCAN-D4": 0.92, "B2GP-PLYP-D3(BJ)": 1.13}], "agreement": {"margin": 0.05, "all methods": {"on_each_member's_sign": {"agree": 2, "disagree": 0}, "on_each_pair's_order": {"agree": 1, "disagree": 0}}, "PBE0-D3(BJ) against ωB97M-V": {"on_each_member's_sign": {"agree": 2, "disagree": 0}, "on_each_pair's_order": {"agree": 1, "disagree": 0}, "mean_difference": -0.125, "mean_absolute_difference_as_percent_of_the_mean_size": 13.2, "mean_absolute_difference_in_changes_between_members_as_percent_of_their_mean_size": 3.7}, "r²SCAN-D4 against ωB97M-V": {"on_each_member's_sign": {"agree": 2, "disagree": 0}, "on_each_pair's_order": {"agree": 1, "disagree": 0}, "mean_difference": -0.155, "mean_absolute_difference_as_percent_of_the_mean_size": 16.4, "mean_absolute_difference_in_changes_between_members_as_percent_of_their_mean_size": 3.7}, "B2GP-PLYP-D3(BJ) against ωB97M-V": {"on_each_member's_sign": {"agree": 2, "disagree": 0}, "on_each_pair's_order": {"agree": 1, "disagree": 0}, "mean_difference": 0.08, "mean_absolute_difference_as_percent_of_the_mean_size": 8.5, "mean_absolute_difference_in_changes_between_members_as_percent_of_their_mean_size": 22.2}}}]}